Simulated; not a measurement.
{"formula": "Hf2MnPd9", "space_group": "P4/mmm", "property": "orbital make-up of the electronic states", "method": {"name": "r²SCAN, with Löwdin's projections of the states", "program": "our DFT code", "known_error": "In our tests on 61 crystals, our DFT code and VASP agreed within 0.05 eV on a centre and 1 point on a share nine times in ten, but another choice of orbitals often changes a share by 10 to 60% of itself, and typically moves a centre by 0.1 eV, or by 0.3 for an early metal's d and 0.7 for a metal's p."}, "notes": ["Our DFT code projects the states on free atoms' orbitals, made orthogonal by Löwdin's method, and our own script averages over energy, so counts and shares are approximate.", "A shell's centre is the mean energy of the middle 80% of its filled states, over all its element's atoms, and its marks are the means around their 10% and 90% points. Its count includes its share of the bonds, so a formally empty shell has one too.", "Energies are from the Fermi level, and states are counted down to −12 eV, or −17 for Hf 5d. A shell may have gaps between its marks, so its centre is a mean and needn't be a level. Weight in a distant band can pull a mark far out, and the centre too.", "Densities of states are of both spins, and are converged to about 5%, except beside narrow peaks and in dips. Those at the Fermi level are averaged over about 0.1 eV, so beside a steep edge they take in its tail.", "The rest of the states lies in shells that aren't named, such as most elements' outer s, or in no orbital, as between the atoms. Most metals' empty p shells aren't projected on, so their neighbours' counts and shares take in part of that weight.", "These states are calculated without spin–orbit coupling, which would split Hf 5d.", "The remaining notes are on the crystal's structure and ground state.", "r²SCAN can give a metal moments that are too large, or that the real one lacks, and can choose the wrong order."], "structure": {"cell": {"a": 3.961, "c": 11.862}, "sites": [["Hf", "2g", 0, 0, 0.3276], ["Mn", "1a", 0, 0, 0], ["Pd", "1c", 0.5, 0.5, 0], ["Pd", "2e", 0, 0.5, 0.5], ["Pd", "2h", 0.5, 0.5, 0.3337], ["Pd", "4i", 0, 0.5, 0.166]], "relaxed_in": "r²SCAN", "starting_structure": "a calculated one from the Alexandria database"}, "values": {"filled_shells": {"Hf 5d": {"electrons_per_atom": 2.7, "centre_eV": -3.19, "lower_mark_eV": -5.2, "upper_mark_eV": -0.7}, "Mn 3d": {"electrons_per_atom": 5.4, "centre_eV": -2.95, "lower_mark_eV": -4.6, "upper_mark_eV": -1.2}, "Pd 4d": {"electrons_per_atom": 9.3, "centre_eV": -2.93, "lower_mark_eV": -4.8, "upper_mark_eV": -1.0}}, "states_at_the_fermi_level_per_eV_per_atom": 0.3, "mean_states_per_eV_per_atom_in_ranges_from_the_fermi_level": {"−1.5 to 0 eV": 1.01, "−0.3 to 0 eV": 0.59, "0 to 0.3 eV": 0.21, "0 to 1.5 eV": 0.13}, "shares_at_the_fermi_level_percent": {"Pd 4d": 52, "Hf 5d": 15, "Mn 3d": 5, "the rest": 28}, "states_at_the_fermi_level_per_eV_per_atom_of_its_element": {"Hf 5d": 0.26, "Mn 3d": 0.17, "Pd 4d": 0.21}}, "ground_state": {"method": "r²SCAN", "program": "our DFT code", "energy_above_hull_meV_per_atom": 0, "magnetic_order": "ferromagnetic"}, "notes_on_the_results": {"notes": ["Within 1.5 eV of the Fermi level the density of states, per eV and atom and averaged over about 0.1 eV, is highest (1.51) at the lower end of that range. Within 1.5 eV of the Fermi level it is lowest (0.059) at +0.90 eV."]}, "run_times": {"this_property": ["Our DFT code, r²SCAN single point with density of states, 2 runs (12 atoms, 1,734-point k-mesh for the density of states, spin-polarised): 39 s (243 k-points) and 95 s (980 k-points) on 16 vCPUs (AMD EPYC)."]}}